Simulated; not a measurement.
{"formula": "Nb2Ni3Al", "space_group": "P6_3/mmc", "property": "magnetic moments under pressure", "method": {"name": "r²SCAN, from cells of slightly less and more volume with the shape and atoms relaxed, at 0 K", "program": "dft", "known_error": "In our tests of r²SCAN on three strongly magnetic metals, the net moment's fall with pressure was within 12% of the measured one in two of them, but three times too small in YFe₂, and in 29 crystals whose d ln m/d ln V was 1 or more, another meta-GGA found no magnetic order in half, and typically differed by a factor of two in the rest."}, "notes": ["The remaining notes are on the crystal's structure and ground state.", "r²SCAN can give a metal moments that are too large, or that the real one lacks, and can choose the wrong order."], "values": {"log_moment_slope_with_log_volume": 2.45, "hydrostatic_bulk_modulus_GPa": 197}, "structure": {"cell": {"a": 4.891, "c": 7.734}, "sites": [["Nb", "4f", "1/3", "2/3", 0.0658], ["Ni", "6h", 0.8289, 0.6578, 0.25], ["Al", "2a", 0, 0, 0]], "relaxed_in": "r²SCAN", "starting_structure": "a calculated one from the Alexandria database"}, "ground_state": {"method": "r²SCAN", "program": "dft", "energy_above_hull_meV_per_atom": 17, "magnetic_order": "ferromagnetic"}, "notes_on_the_results": {"notes": ["With 2% less and more volume (steps of 0.02 in ln V), and the shape and atoms relaxed, in the same magnetic order, the pressure changes by +4.11 and −3.77 GPa, which is a bulk modulus of 197 GPa. Each 1% of volume changes a by 0.35% and c by 0.30%.", "The integral of the spin density's size, which is 0.48 μB per atom, changes by −5.00% when squeezed and by +4.78% when stretched, so d ln m/d ln V is 2.45. The net moment changes by −0.113 and +0.107 μB per formula unit."]}, "run_times": {"this_property": ["r²SCAN relaxation in a fixed cell, 7 runs (12 atoms, 700 k-points, spin-polarised): from 11 s to 41 s (both of those: 3 steps) on 16 vCPUs, summing to 2.8 min."]}}